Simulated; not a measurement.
{"formula": "Pd3Pt2Sb", "space_group": "Cmmm", "property": "plasma frequency and Fermi velocity", "method": {"name": "r²SCAN", "program": "The DFT code and BoltzTraP2 26.3.1", "known_error": "In our tests on 28 metals, its plasma frequencies missed the measured ones by 13% in the median and were mostly too high, most of all in the magnets Fe and FeSn, at 1.7 and 2.6 times the measured."}, "notes": ["BoltzTraP2 interpolated the bands from 347 irreducible k-points. The sums over the Fermi surface are at 300 K, without spin–orbit coupling. The plasma frequency is Drude's, unscreened. All electrons are taken to have one mean free path λ, which isn't calculated. Correlations that make electrons heavier are left out."], "structure": {"cell": {"a": 4.101, "b": 11.552, "c": 4.007}, "sites": [["Pd", "2a", 0, 0, 0], ["Pd", "4j", 0, 0.1659, 0.5], ["Pt", "4i", 0, 0.3335, 0], ["Sb", "2c", 0.5, 0, 0.5]], "relaxed_in": "r²SCAN", "starting_structure": "a calculated one from the Alexandria database"}, "values": {"plasma_frequency_eV": 4.56, "rms_fermi_velocity_1e5_m_per_s": 4.46, "resistivity_times_mean_free_path_1e-16_ohm_m2": 11.6, "lowest_plasma_frequency_eV": 4.23, "highest_plasma_frequency_eV": 4.98, "resistivity_times_mean_free_path_along_best_axis_1e-16_ohm_m2": 10.4, "resistivity_times_mean_free_path_along_worst_axis_1e-16_ohm_m2": 12.8}, "ground_state": {"method": "r²SCAN", "program": "dft", "energy_above_hull_meV_per_atom": 28, "magnetic_order": "none"}, "notes_on_the_results": {"notes": ["The plasma frequency is 4.98 eV along c, 4.44 along b and 4.23 along a, with a root mean square of 4.56. On their own k-mesh, these sums have 0.63 states per eV and atom at the Fermi level.", "The resistivity times λ is 10.4 × 10⁻¹⁶ Ω m² along c, 12.0 along b and 12.8 along a, with a harmonic mean of 11.6."]}, "run_times": {"this_property": ["r²SCAN single point with band energies, 2 runs (6 atoms, 480 k-points): 19 s (bands at 149 k-points) and 27 s (bands at 320 k-points) on 4 vCPUs (AMD EPYC).", "r²SCAN single point with band energies (6 atoms, 480 k-points, bands at 347 k-points): 12 s on 16 vCPUs (AMD EPYC).", "BoltzTraP2, band interpolation and Boltzmann transport, 2 runs (6 atoms): 6 s (4 bands, 149 irreducible k-points) and 7 s (5 bands, 347 irreducible k-points) on 4 vCPUs (AMD EPYC).", "Together these used 7.1 vCPU-minutes."]}}